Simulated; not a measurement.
{"material": "amorphous Ge₄₆Si₁₇Se₂₇Te₁₀", "nominal_atomic_percent": {"Ge": 46.0, "Se": 27.0, "Si": 17.0, "Te": 10.0}, "how_its_cells_were_made": "A learned potential (a NEP) cooled 6 melts of about 100 atoms (starting temperature 1200 K) at 0.7 K/ps, under 0.3 GPa, and another, PET-MAD, annealed them. VASP, in r²SCAN+rVV10 without spin, then relaxed each glass's atoms and volume at 0 K. The melts were cooled under a load, which was chosen to bring six trial glasses near their measured densities. So fast a quench leaves more disorder than a real glass has, and the composition may really crystallise or unmix.", "cell": "Number 4 of 6. One cell's values scatter about the glass's.", "atoms_in_the_cell": {"Ge": 46, "Se": 27, "Si": 17, "Te": 10}, "structure": {"method": "A learned potential's quench, last relaxed in r²SCAN+rVV10 by our DFT code.", "cubic_cell_side_angstrom": 13.84, "positions_angstrom": {"Ge": [[2.42, 3.58, 5.95], [2.42, 6.05, 0.74], [6.14, 0.31, 9.71], [9.8, 2.36, 8.51], [2.02, 11.27, 8.6], [2.77, 5.36, 7.61], [5.64, 9.54, 3.76], [9.35, 10.59, 13.38], [13.2, 7.68, 6.59], [6.05, 5.4, 3.39], [12.4, 6.69, 2.74], [0.27, 0.68, 10.57], [10.46, 0.38, 9.82], [2.04, 12.01, 1.78], [3.82, 3.97, 0.71], [10.17, 5.36, 5.63], [8.37, 10.55, 11.03], [13.82, 6.65, 0.71], [4.8, 12.51, 5.21], [0.74, 1.96, 6.66], [2.38, 1.93, 0.1], [3.52, 9.32, 6.84], [7.23, 5.67, 1.31], [10.24, 9.94, 9.45], [13.69, 9.13, 0.37], [3.03, 3.7, 9.49], [5.33, 2.77, 9.99], [11.26, 3.74, 7.2], [11.25, 8.92, 2.82], [0.6, 6.32, 8.15], [11.74, 12.8, 8.01], [2.58, 4.27, 3.61], [12.29, 2.08, 5.78], [12.32, 5.77, 10.67], [4.22, 6.91, 6.37], [13.08, 4.39, 8.75], [8.31, 13.13, 10.86], [0.9, 2.16, 2.92], [7.73, 5.16, 5.23], [7.14, 11.48, 2.82], [0.09, 7.56, 10.16], [13.38, 10.34, 2.6], [11.0, 4.8, 3.4], [12.75, 9.61, 9.45], [0.83, 2.53, 9.04], [6.43, 5.93, 7.18]], "Se": [[1.51, 13.61, 6.07], [5.89, 1.25, 13.51], [8.84, 7.1, 11.82], [3.19, 11.13, 13.57], [3.04, 0.51, 1.94], [10.04, 9.09, 4.93], [2.37, 0.79, 11.9], [9.52, 11.63, 3.12], [12.07, 2.63, 3.42], [9.37, 0.56, 0.71], [3.5, 10.97, 3.79], [8.66, 3.13, 11.91], [9.78, 11.39, 7.63], [13.57, 10.02, 7.16], [2.15, 4.49, 11.63], [4.86, 3.26, 2.88], [7.41, 7.88, 8.23], [11.2, 0.0, 5.83], [3.79, 13.25, 8.99], [4.39, 2.24, 6.43], [12.01, 5.48, 13.14], [3.43, 7.76, 2.16], [0.24, 2.75, 0.66], [7.47, 8.04, 1.55], [5.32, 6.67, 11.98], [11.91, 9.19, 12.53], [7.96, 2.78, 4.97]], "Si": [[3.07, 6.49, 12.29], [5.75, 4.9, 13.39], [10.01, 6.16, 10.06], [10.22, 12.29, 1.03], [3.91, 6.34, 3.96], [1.46, 10.02, 12.66], [10.6, 7.4, 13.2], [7.82, 2.35, 7.2], [9.62, 8.65, 1.05], [6.81, 4.0, 8.58], [6.39, 3.06, 12.14], [10.82, 7.51, 6.35], [8.85, 4.12, 9.81], [7.7, 13.72, 13.15], [3.66, 0.1, 6.77], [9.71, 7.79, 8.41], [2.07, 8.3, 11.24]], "Te": [[6.39, 13.8, 3.65], [9.32, 4.16, 1.47], [11.9, 1.55, 11.74], [0.49, 6.73, 4.47], [3.77, 9.43, 9.69], [12.69, 12.6, 1.27], [7.04, 13.82, 7.28], [0.2, 11.47, 10.86], [6.78, 11.44, 0.19], [6.01, 10.46, 6.38]]}}, "density": {"method": "The volume that VASP's r²SCAN+rVV10 gave after the learned potential's quench.", "known_error": "It was about 4% under the measured density in 32 chalcogenide glasses and films.", "g_per_cm3": 4.53}, "thermal_conductivity": {"method": "Calculated by the harmonic theory of Allen and Feldman, in r²SCAN+rVV10 without spin, by our plane-wave PAW DFT code. That relaxed the cell's atoms again at its volume, to 0.003 eV/Å, and found its force constants by perturbation theory, at 300 eV and Γ. They were interpolated to 4×4×4 wavevectors. The long-ranged forces of the Born charges are left out in this cell, where the filled and empty levels at that k-point, which may be a defect's, lie within 0.5 eV, and the levels there are smeared by 0.05 eV. A mode's diffusivity sums its couplings to the others by the heat flux, and we gave that sum's delta function a Gaussian's standard deviation of 0.5 meV, which is four spacings of the lower half of the modes. The modes have Bose–Einstein statistics, and the structure is frozen at every temperature. Anharmonicity, the long free paths of sound waves, any electrons' heat and a film's interfaces are left out.", "known_error": "It usually reads low, and it failed its check on changes. For about 35 chalcogenide glasses and films at room temperature, it gave a median of about 0.75 of the measured value, and 0.6 to 1.15 for eight in ten. Most bulk selenides read about 0.7, as did Ge₂Sb₂Te₅, the best-measured film, while one laboratory's films and two Te-rich glasses mostly read high. It followed the changes among bulk Ge–Ga–Se glasses, but among like tellurides it did worse than assuming none. Other temperatures are unchecked, and many such glasses soften or crystallise below 600 K.", "at_300_k_w_per_m_k": 0.207, "along_x_y_and_z_at_300_k_w_per_m_k": [0.212, 0.19, 0.218], "by_temperature_w_per_m_k": {"100 K": 0.179, "150 K": 0.195, "200 K": 0.202, "250 K": 0.205, "300 K": 0.207, "400 K": 0.209, "500 K": 0.21, "600 K": 0.21}}, "run_times": ["r²SCAN+rVV10 relaxation, perturbation theory and Allen–Feldman sums in our DFT code (100 atoms): 706 s on 16 vCPUs (AMD EPYC)."]}